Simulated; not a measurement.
{"formula": "ScMgCuAu", "space_group": "F-43m", "property": "Bader charges", "method": {"name": "r²SCAN, with Bader's analysis of the density", "program": "our DFT code", "known_error": "In our tests on over 100 crystals, our DFT code's and VASP's mean charges of an element differed by 0.01 e in the median, and by about 0.3 e at most, in perchlorates, where our DFT code's match a calculation with all the electrons."}, "notes": ["A Bader charge is not an oxidation state: in a salt it's usually smaller, and in an alloy it also counts how the atoms share the space.", "Our own script averages the atoms' charges, and gives any maximum of the density on a bond between two like atoms of a non-metal or metalloid to those atoms.", "Electrons between the atoms, as in an electride, count as an atom's unless the density has a maximum there.", "The values leave out spin–orbit coupling."], "values": {"mean_charges_e": {"Sc": 1.59, "Mg": 1.57, "Cu": -1.03, "Au": -2.13}, "mean_basin_volumes_Å3": {"Sc": 11.0, "Mg": 5.9, "Cu": 21.1, "Au": 30.9}}, "structure": {"cell": {"a": 6.507}, "sites": [["Sc", "4a", 0, 0, 0], ["Mg", "4b", 0.5, 0.5, 0.5], ["Cu", "4c", 0.25, 0.25, 0.25], ["Au", "4d", 0.75, 0.75, 0.75]], "relaxed_in": "r²SCAN", "starting_structure": "a calculated one from the Open Quantum Materials Database"}, "ground_state": {"method": "r²SCAN", "program": "our DFT code", "energy_above_hull_meV_per_atom": 30, "magnetic_order": "none"}, "run_times": {"this_property": ["Our DFT code, r²SCAN single point with Bader charges (4 atoms, 15×15×15 k-mesh): 16 s on 4 vCPUs (AMD EPYC)."]}}